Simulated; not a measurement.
{"formula": "TiCuGa", "space_group": "Imma", "property": "electric field gradients and quadrupole couplings", "method": {"name": "r²SCAN", "program": "dft", "known_error": "In our tests on 74 crystals, none a known magnet or with a U, 83 quadrupole couplings lay typically 10% from the measured ones, but small ones can be far off, and in four salts with nearly degenerate d orbitals Fe's Mössbauer splittings were mostly 1.6 to 3 times too large."}, "notes": ["The gradients are for atoms at rest. Vzz is the tensor's principal value of largest size. A coupling is the size of eQVzz/h, for the isotope's tabulated quadrupole moment Q (Stone, IAEA, INDC(NDS)-0833, 2021).", "The gradients are those of the magnetic state, whose order, uneven filling of the orbitals or slight distortion can give a site a gradient or an asymmetry that the structure's symmetry forbids. Where it makes a site's atoms differ, the largest is given. An NQR line leaves out the hyperfine field of that order, which would split it.", "The remaining notes are on the crystal's structure and ground state.", "r²SCAN can give a metal moments that are too large, or that the real one lacks, and can choose the wrong order."], "caution": "Some of these results are doubtful; see the notes after them.", "structure": {"cell": {"a": 4.907, "b": 5.041, "c": 6.909}, "sites": [["Ti", "4e", 0, 0.25, 0.6266], ["Cu", "4c", 0.25, 0.25, 0.25], ["Ga", "4a", 0, 0, 0]], "relaxed_in": "r²SCAN", "starting_structure": "a calculated one from the Alexandria database"}, "values": {"sites": {"Ti": {"Vzz_1e21_V_per_m2": 0.5, "asymmetry": 0.45, "isotope": "49Ti", "quadrupole_coupling_size_MHz": 2.99, "highest_NQR_line_MHz": 0.628}, "Cu": {"Vzz_1e21_V_per_m2": -2.95, "asymmetry": 0.66, "Vzz_axis": "at 25° to its shortest bond (to Cu)", "isotope": "63Cu", "quadrupole_coupling_size_MHz": 15.7, "highest_NQR_line_MHz": 8.39}, "Ga": {"Vzz_1e21_V_per_m2": 3.91, "asymmetry": 0.06, "isotope": "69Ga", "quadrupole_coupling_size_MHz": 16.2, "highest_NQR_line_MHz": 8.09}}}, "ground_state": {"method": "r²SCAN", "program": "dft", "energy_above_hull_meV_per_atom": 0, "magnetic_order": "ferromagnetic"}, "notes_on_the_results": {"notes": ["By Löwdin's projections, Cu's d orbitals hold 9.68 electrons, and dxy + dx²−y² − (dxz + dyz)/2 − dz² is −0.04, with z along the axis of Vzz. These counts move charge from anions to cations, so they compare only between sites with like neighbours, and to about 0.03 electron. A positive imbalance makes Vzz more positive, but uneven p orbitals, which aren't counted, often outweigh it.", "At Ti and Ga, a coarser mesh of k-points may change the gradient by up to a quarter, or by 0.04 × 10²¹ V/m² where it is small."]}, "run_times": {"this_property": ["r²SCAN single point with electric field gradients, 2 runs (6 atoms, spin-polarised): 37 s (13×13×13 k-mesh) and 71 s (17×17×17 k-mesh) on 16 vCPUs (Intel Xeon).", "r²SCAN single point (6 atoms, 1,024 k-points, spin-polarised): 60 s on 4 vCPUs (Intel Xeon).", "Together these used 33 vCPU-minutes."]}}